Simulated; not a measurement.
{"formula": "TiTaP", "space_group": "Pnma", "property": "electric field gradients and quadrupole couplings", "method": {"name": "r²SCAN", "program": "dft", "known_error": "In our tests on 74 crystals, 83 quadrupole couplings of various elements lay typically 10% from the measured ones, and within 25% four times in five, though small ones can be far off."}, "notes": ["The gradients are for atoms at rest. Vzz is the tensor's principal value of largest size. A coupling is the size of eQVzz/h, for the isotope's tabulated quadrupole moment Q (Stone, IAEA, INDC(NDS)-0833, 2021).", "Spin–orbit coupling is left out, which can move the gradients at and beside Ta. In our tests it moved some heavy elements' by next to nothing, and Bi's in Bi₂Se₃ by over half."], "caution": "Some of these results are doubtful; see the notes after them.", "structure": {"cell": {"a": 6.601, "b": 3.429, "c": 8.15}, "sites": [["Ti", "4c", 0.0323, 0.25, 0.1691], ["Ta", "4c", 0.1457, 0.25, 0.5613], ["P", "4c", 0.2575, 0.25, 0.8549]], "relaxed_in": "r²SCAN", "starting_structure": "a calculated one from the Open Quantum Materials Database"}, "values": {"sites": {"Ti": {"Vzz_1e21_V_per_m2": -1.26, "asymmetry": 0.7, "Vzz_axis": "at 57° to its shortest bond (to P)", "isotope": "49Ti", "quadrupole_coupling_size_MHz": 7.55, "highest_NQR_line_MHz": 1.53}, "Ta": {"Vzz_1e21_V_per_m2": -10.7, "asymmetry": 0.33, "isotope": "181Ta", "quadrupole_coupling_size_MHz": 818, "highest_NQR_line_MHz": 173}, "P": {"Vzz_1e21_V_per_m2": 3.08, "asymmetry": 0.09}}}, "ground_state": {"method": "r²SCAN", "program": "dft", "energy_above_hull_meV_per_atom": 1, "magnetic_order": "none"}, "notes_on_the_results": {"notes": ["At Ta and P, a coarser mesh of k-points may change the gradient by up to a quarter, or by 0.04 × 10²¹ V/m² where it is small."]}, "run_times": {"this_property": ["r²SCAN single point with electric field gradients (12 atoms, 1,008 k-points): 14 s on 16 vCPUs (AMD EPYC).", "r²SCAN single point with electric field gradients (12 atoms, 480 k-points): 27 s on 4 vCPUs (AMD EPYC).", "Together these used 5.5 vCPU-minutes."]}}